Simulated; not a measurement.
{"formula": "Cs4InSbCl12", "space_group": "P4/mmm", "property": "Bader charges", "method": {"name": "r²SCAN+rVV10, with Bader's analysis of the density", "program": "our DFT code", "known_error": "In our tests on over 100 crystals, our DFT code's and VASP's mean charges of an element differed by 0.01 e in the median, and by about 0.3 e at most, in perchlorates, where our DFT code's match a calculation with all the electrons."}, "notes": ["Sites are numbered by element in the order of the structure's list, and are given only where an element's atoms differ by 0.05 e or more.", "A Bader charge is not an oxidation state: in a salt it's usually smaller, and in an alloy it also counts how the atoms share the space.", "Our own script averages the atoms' charges, and gives any maximum of the density on a bond between two like atoms of a non-metal or metalloid to those atoms.", "The values leave out spin–orbit coupling.", "The remaining notes are on the crystal's structure and ground state.", "The gap of a halide in r²SCAN+rVV10 is typically 25 to 35% too narrow, by our tests."], "values": {"mean_charges_e": {"Cs": 0.87, "In": 1.73, "Sb": 2.34, "Cl": -0.63}, "charges_of_unlike_sites_e": {"Cl1": -0.72, "Cl2": -0.54, "Cl3": -0.71, "Cl4": -0.55}, "mean_basin_volumes_Å3": {"Cs": 35.7, "In": 13.4, "Sb": 12.2, "Cl": 31.1}}, "structure": {"cell": {"a": 7.31, "c": 10.177}, "sites": [["Cs", "4i", 0, 0.5, 0.2302], ["In", "1a", 0, 0, 0], ["Sb", "1d", 0.5, 0.5, 0.5], ["Cl", "2g", 0, 0, 0.2505], ["Cl", "2h", 0.5, 0.5, 0.2651], ["Cl", "4j", 0.2445, 0.2445, 0], ["Cl", "4k", 0.268, 0.268, 0.5]], "relaxed_in": "r²SCAN+rVV10", "starting_structure": "a calculated one from the Materials Project"}, "ground_state": {"method": "r²SCAN+rVV10", "program": "our DFT code", "energy_above_hull_meV_per_atom": 0, "magnetic_order": "none"}, "run_times": {"this_property": ["Our DFT code, r²SCAN+rVV10 single point with Bader charges (18 atoms, 72 k-points): 57 s on 4 vCPUs (Intel Xeon)."]}}